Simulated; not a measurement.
{"material": "amorphous CaMgO₂ on monolayer MoS₂", "family": "amorphous insulators on monolayer channels", "design": {"channel": "MoS2", "host": "Ca", "guest": "Mg", "share": 0.5, "nitrogen": 0}, "what": "one cell of amorphous CaMgO₂", "formula": "Ca30Mg30O60", "method": "Quenched from the melt with the learned potential PET-MAD, which also gave the vibrations, and relaxed with its cell in r²SCAN (our DFT code). The gap with vibrations is from one snapshot, so its difference from the gap at rest is noisy. A gap is at Γ. It passes over one filled level for every 20 anions, and up to as many empty ones that are spread over fewer than ten atoms. The optical permittivity is from r²SCAN in VASP.", "check_against_measurements": {"summary": "This method failed its check, against 20 barriers for holes by photoemission on MoS₂ and WS₂ of one or more layers. A change of insulator was 1.31 eV off (root mean square), where 0.5 was allowed and predicting no change gives 1.28. The values were 1.0 eV off, and the worst, one each of TiO₂ and ZnO, 2.5 eV. Three changes of channel on silica were 0.95 eV off, against 0.57. Six conduction edges by internal photoemission were from 0.4 eV too low to 1.4 eV too high. These figures are from before hydrogen was tethered to the anions in the melt. The channel's gap, which the barrier for electrons subtracts, is unchecked, as are the density, the permittivity and the bonds.", "properties": {}}, "caveats": ["By our own rule, a cell is partly crystallised if its cations' strongest Bragg peak is over half a perfect crystal's. Glassy ones have 0.15 to 0.4 of it, and some lie between.", "The hybrid's gaps of these glasses can miss those of real films by about 2 eV either way. Silica's is 9.9 eV against a measured 8.9 (Afanas'ev and Stesmans, 2000)."], "quench_ps": 14.1, "partly_crystallised": false, "density_g_cm3": 2.971, "optical_permittivity_zz": 3.17, "gap_ev": {"r2scan": 3.32, "hse06": 4.251, "dielectric_dependent_pbe0": 5.56, "dielectric_dependent_pbe0_with_vibrations": 5.501}, "cations": {"Ca": {"anions_around": 5.467, "median_bond_angstrom": 2.341}, "Mg": {"anions_around": 4.367, "median_bond_angstrom": 2.014}}, "largest_force_left_ev_angstrom": 0.045, "structure_from_learned_potential": {"lattice_angstrom": [[11.825, 0.0, 0.0], [0.0, 11.825, 0.0], [0.0, 0.0, 11.825]], "sites_fractional": [["O", 0.8994, 0.1607, 0.0751], ["Mg", 0.4364, 0.4992, 0.2191], ["O", 0.3078, 0.9985, 0.9377], ["O", 0.8298, 0.8633, 0.8165], ["Ca", 0.8579, 0.0961, 0.5005], ["O", 0.5617, 0.8757, 0.6923], ["Ca", 0.201, 0.6349, 0.9654], ["O", 0.0317, 0.0763, 0.5901], ["Ca", 0.1686, 0.1811, 0.6648], ["O", 0.7806, 0.9941, 0.6287], ["O", 0.9412, 0.2058, 0.3574], ["O", 0.3438, 0.1685, 0.761], ["Ca", 0.1955, 0.6945, 0.6901], ["O", 0.5324, 0.5041, 0.0665], ["Ca", 0.0546, 0.7208, 0.4416], ["O", 0.5833, 0.6191, 0.7846], ["Ca", 0.9053, 0.2823, 0.7408], ["Ca", 0.8558, 0.8188, 0.6169], ["Ca", 0.8556, 0.9455, 0.9864], ["Ca", 0.614, 0.9764, 0.5348], ["Mg", 0.2846, 0.6141, 0.4619], ["Mg", 0.4792, 0.2301, 0.8418], ["Mg", 0.3407, 0.4028, 0.5279], ["Ca", 0.0382, 0.2218, 0.1962], ["Mg", 0.5187, 0.7046, 0.33], ["Ca", 0.4088, 0.1646, 0.5781], ["Mg", 0.8336, 0.3262, 0.4246], ["O", 0.2676, 0.0151, 0.5206], ["Ca", 0.5317, 0.964, 0.2827], ["O", 0.078, 0.5759, 0.8118], ["O", 0.5694, 0.5445, 0.3198], ["Ca", 0.2798, 0.0315, 0.1315], ["O", 0.1199, 0.6711, 0.2703], ["O", 0.0218, 0.9154, 0.4144], ["Mg", 0.5401, 0.2522, 0.3659], ["O", 0.1043, 0.403, 0.2267], ["Mg", 0.2583, 0.1519, 0.9081], ["Ca", 0.6589, 0.4266, 0.9375], ["O", 0.0295, 0.8928, 0.9584], ["O", 0.5426, 0.3749, 0.7946], ["Mg", 0.4878, 0.2371, 0.1061], ["O", 0.5744, 0.1317, 0.6587], ["Mg", 0.1626, 0.9363, 0.8772], ["Ca", 0.4475, 0.9884, 0.79], ["O", 0.578, 0.7965, 0.2107], ["O", 0.8321, 0.1318, 0.8459], ["O", 0.1593, 0.1606, 0.0525], ["O", 0.4062, 0.5517, 0.581], ["O", 0.1321, 0.5695, 0.5437], ["O", 0.3794, 0.2793, 0.9801], ["O", 0.8414, 0.6398, 0.6616], ["Ca", 0.0962, 0.3977, 0.4667], ["Mg", 0.6966, 0.0679, 0.7555], ["O", 0.4396, 0.3238, 0.246], ["Mg", 0.802, 0.5905, 0.4954], ["O", 0.7256, 0.7574, 0.018], ["O", 0.7046, 0.0104, 0.0902], ["Mg", 0.2753, 0.7721, 0.2473], ["O", 0.857, 0.7329, 0.4393], ["Mg", 0.5434, 0.4885, 0.4698], ["Mg", 0.1587, 0.4278, 0.8044], ["Ca", 0.6733, 0.4252, 0.1997], ["Mg", 0.2155, 0.5371, 0.2455], ["O", 0.7466, 0.9852, 0.3547], ["Mg", 0.3486, 0.8735, 0.4636], ["Mg", 0.7186, 0.8575, 0.159], ["Ca", 0.9845, 0.5225, 0.6571], ["O", 0.0779, 0.3534, 0.674], ["O", 0.274, 0.4592, 0.3847], ["O", 0.2194, 0.158, 0.2827], ["O", 0.8243, 0.5126, 0.1191], ["O", 0.3291, 0.9204, 0.3018], ["O", 0.0734, 0.3429, 0.9264], ["O", 0.9099, 0.4757, 0.4289], ["Mg", 0.7219, 0.5479, 0.7215], ["O", 0.5846, 0.0979, 0.8893], ["Ca", 0.5522, 0.6973, 0.0563], ["Ca", 0.9748, 0.7437, 0.8461], ["Ca", 0.207, 0.3421, 0.0659], ["Mg", 0.3995, 0.4491, 0.979], ["O", 0.2498, 0.2658, 0.4992], ["O", 0.362, 0.6467, 0.3022], ["O", 0.5058, 0.8164, 0.4552], ["Ca", 0.9448, 0.4785, 0.9569], ["Mg", 0.1234, 0.9233, 0.5602], ["O", 0.4838, 0.1001, 0.4108], ["Ca", 0.0582, 0.8032, 0.1261], ["O", 0.6672, 0.5192, 0.5662], ["Ca", 0.5295, 0.7112, 0.6144], ["O", 0.1068, 0.0947, 0.8293], ["O", 0.2511, 0.7978, 0.0897], ["O", 0.8757, 0.8147, 0.1868], ["Ca", 0.9508, 0.0047, 0.7489], ["Mg", 0.8709, 0.8683, 0.347], ["O", 0.237, 0.7706, 0.5151], ["Ca", 0.9654, 0.5334, 0.249], ["O", 0.8133, 0.4392, 0.816], ["O", 0.2457, 0.7859, 0.8458], ["Mg", 0.023, 0.1732, 0.9559], ["O", 0.3126, 0.5, 0.8438], ["Mg", 0.2896, 0.3027, 0.3273], ["Mg", 0.5517, 0.0015, 0.0216], ["Mg", 0.4551, 0.5103, 0.7498], ["Ca", 0.6383, 0.3116, 0.631], ["Mg", 0.3442, 0.8422, 0.964], ["Mg", 0.3264, 0.0704, 0.3711], ["O", 0.8152, 0.2694, 0.579], ["Ca", 0.0934, 0.096, 0.4136], ["O", 0.047, 0.8313, 0.6776], ["Ca", 0.656, 0.7944, 0.8404], ["Ca", 0.7763, 0.1355, 0.232], ["O", 0.5046, 0.8554, 0.9517], ["O", 0.4652, 0.0762, 0.1412], ["O", 0.9997, 0.6498, 0.0283], ["Mg", 0.7399, 0.1602, 0.9886], ["O", 0.2972, 0.5085, 0.1017], ["O", 0.6989, 0.2861, 0.3334], ["O", 0.4908, 0.3351, 0.5043], ["O", 0.6502, 0.279, 0.0633], ["Mg", 0.8442, 0.6758, 0.0873]]}, "structure_after_r2scan": {"lattice_angstrom": [[11.46, -0.107, -0.023], [-0.107, 11.983, -0.322], [-0.023, -0.322, 11.778]], "sites_fractional": [["O", 0.8988, 0.1398, 0.071], ["Mg", 0.4498, 0.4969, 0.2174], ["O", 0.2902, 0.9911, 0.9389], ["O", 0.7882, 0.9852, 0.8713], ["Ca", 0.8112, 0.1132, 0.5111], ["O", 0.5657, 0.9114, 0.6994], ["Ca", 0.2028, 0.6046, 0.986], ["O", 0.0045, 0.1254, 0.5931], ["Ca", 0.2004, 0.1588, 0.6415], ["O", 0.7895, 0.9698, 0.6229], ["O", 0.9209, 0.1867, 0.3522], ["O", 0.3615, 0.1586, 0.7588], ["Ca", 0.17, 0.6791, 0.6821], ["O", 0.5471, 0.5002, 0.0757], ["Ca", 0.0321, 0.6982, 0.4123], ["O", 0.5506, 0.6468, 0.8036], ["Ca", 0.9792, 0.2777, 0.7091], ["Ca", 0.872, 0.8093, 0.5999], ["Ca", 0.8771, 0.9534, 0.0338], ["Ca", 0.6156, 0.9422, 0.5189], ["Mg", 0.3123, 0.6153, 0.4614], ["Mg", 0.4837, 0.2355, 0.8547], ["Mg", 0.3238, 0.3869, 0.5477], ["Ca", 0.0402, 0.2001, 0.1995], ["Mg", 0.5348, 0.6984, 0.3457], ["Ca", 0.468, 0.177, 0.5927], ["Mg", 0.8364, 0.3253, 0.4079], ["O", 0.2459, 0.9972, 0.5196], ["Ca", 0.5357, 0.9782, 0.2683], ["O", 0.0658, 0.5702, 0.8017], ["O", 0.5963, 0.5468, 0.3536], ["Ca", 0.2732, 0.0366, 0.1313], ["O", 0.1028, 0.6345, 0.2522], ["O", 0.0034, 0.8887, 0.4426], ["Mg", 0.5258, 0.2617, 0.382], ["O", 0.1261, 0.3736, 0.234], ["Mg", 0.2542, 0.1457, 0.9048], ["Ca", 0.6811, 0.4122, 0.9575], ["O", 0.0452, 0.8758, 0.971], ["O", 0.5363, 0.3868, 0.8183], ["Mg", 0.4916, 0.2398, 0.1147], ["O", 0.6555, 0.1612, 0.6324], ["Mg", 0.1484, 0.932, 0.8494], ["Ca", 0.4272, 0.9867, 0.8008], ["O", 0.5477, 0.7784, 0.2038], ["O", 0.8688, 0.2097, 0.8427], ["O", 0.1537, 0.1657, 0.0452], ["O", 0.3993, 0.5591, 0.5979], ["O", 0.0448, 0.5866, 0.55], ["O", 0.3837, 0.2761, 0.9855], ["O", 0.8156, 0.7079, 0.7425], ["Ca", 0.0724, 0.4159, 0.482], ["Mg", 0.6819, 0.0461, 0.7453], ["O", 0.4326, 0.3297, 0.2555], ["Mg", 0.7566, 0.5754, 0.4292], ["O", 0.7305, 0.7413, 0.0051], ["O", 0.6912, 0.9866, 0.1159], ["Mg", 0.3656, 0.7708, 0.2091], ["O", 0.8202, 0.724, 0.4327], ["Mg", 0.5452, 0.5017, 0.5088], ["Mg", 0.1741, 0.4377, 0.7931], ["Ca", 0.6932, 0.4183, 0.2152], ["Mg", 0.2259, 0.5277, 0.2576], ["O", 0.732, 0.9775, 0.3636], ["Mg", 0.3316, 0.8627, 0.4461], ["Mg", 0.7015, 0.8324, 0.1492], ["Ca", 0.9016, 0.5359, 0.6563], ["O", 0.1705, 0.3608, 0.645], ["O", 0.2557, 0.4609, 0.4133], ["O", 0.1977, 0.1343, 0.2894], ["O", 0.8199, 0.4945, 0.0855], ["O", 0.3357, 0.9162, 0.2912], ["O", 0.0875, 0.3502, 0.9065], ["O", 0.8608, 0.47, 0.3453], ["Mg", 0.6966, 0.5919, 0.7469], ["O", 0.5841, 0.1074, 0.8827], ["Ca", 0.5446, 0.6834, 0.0084], ["Ca", 0.9673, 0.7354, 0.8616], ["Ca", 0.2117, 0.3387, 0.0596], ["Mg", 0.416, 0.4399, 0.9766], ["O", 0.2972, 0.2327, 0.4798], ["O", 0.3724, 0.6345, 0.3035], ["O", 0.4853, 0.7958, 0.4757], ["Ca", 0.942, 0.4733, 0.9244], ["Mg", 0.1287, 0.8884, 0.5642], ["O", 0.4914, 0.0942, 0.4187], ["Ca", 0.0756, 0.7802, 0.1349], ["O", 0.695, 0.5333, 0.5844], ["Ca", 0.4549, 0.7513, 0.6693], ["O", 0.1094, 0.0971, 0.8157], ["O", 0.2783, 0.7601, 0.0688], ["O", 0.8727, 0.8056, 0.1893], ["Ca", 0.9361, 0.0264, 0.7461], ["Mg", 0.8508, 0.8609, 0.3519], ["O", 0.2244, 0.7524, 0.5106], ["Ca", 0.9784, 0.4952, 0.2025], ["O", 0.7904, 0.468, 0.8038], ["O", 0.2955, 0.8068, 0.7827], ["Mg", 0.0145, 0.1878, 0.9419], ["O", 0.3163, 0.507, 0.8597], ["Mg", 0.2673, 0.2993, 0.3259], ["Mg", 0.5589, 0.0113, 0.0169], ["Mg", 0.4496, 0.5154, 0.7584], ["Ca", 0.6896, 0.347, 0.664], ["Mg", 0.3409, 0.8375, 0.9439], ["Mg", 0.3192, 0.0816, 0.3941], ["O", 0.8808, 0.3526, 0.569], ["Ca", 0.0617, 0.0709, 0.4202], ["O", 0.0508, 0.8511, 0.7084], ["Ca", 0.6773, 0.8269, 0.8405], ["Ca", 0.7609, 0.1364, 0.2242], ["O", 0.5077, 0.8646, 0.9477], ["O", 0.4621, 0.0834, 0.1365], ["O", 0.0022, 0.6347, 0.0271], ["Mg", 0.7574, 0.1529, 0.9583], ["O", 0.3057, 0.4993, 0.1079], ["O", 0.6881, 0.2766, 0.3421], ["O", 0.503, 0.3495, 0.5345], ["O", 0.6632, 0.2628, 0.0739], ["Mg", 0.8432, 0.6597, 0.0854]]}, "run_times": ["r²SCAN and HSE06 on the channel in our DFT code, 2 runs (3 to 12 atoms): 8 to 30 s each on 16 vCPUs (AMD EPYC, Intel Xeon).", "melt, quench and vibrations of the glass with PET-MAD, 6 runs (120 atoms): 2,224 to 3,639 s each on 4 vCPUs (AMD EPYC).", "r²SCAN relaxation of the glass in our DFT code, 6 runs (120 atoms): 100 to 439 s each on 16 vCPUs (AMD EPYC, Intel Xeon).", "levels of the glass in our DFT code, once with HSE06 and twice with dielectric-dependent PBE0, 6 runs (120 atoms): 294 to 620 s each on 16 vCPUs (AMD EPYC).", "melt and quench of the film with PET-MAD, 16 runs (144 atoms): 1,894 to 3,994 s each on 4 vCPUs (AMD EPYC).", "relaxation of the sheet on the film with PET-MAD and D3, 16 runs (180 atoms): 524 to 746 s each on 4 vCPUs (AMD EPYC).", "r²SCAN+rVV10 relaxation of the stack in our DFT code, 16 runs (180 atoms): 77 to 166 s each on 16 vCPUs (AMD EPYC)."]}